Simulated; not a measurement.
{"formula": "YPd4Ge", "space_group": "Pmma", "property": "plasma frequency and Fermi velocity", "method": {"name": "r²SCAN", "program": "The DFT code and BoltzTraP2 26.3.1", "known_error": "In our tests on 28 metals, its plasma frequencies missed the measured ones by 13% in the median and were mostly too high, most of all in the magnets Fe and FeSn, at 1.7 and 2.6 times the measured."}, "notes": ["BoltzTraP2 interpolated the bands from 1141 irreducible k-points. The sums over the Fermi surface are at 300 K, without spin–orbit coupling. The plasma frequency is Drude's, unscreened. All electrons are taken to have one mean free path λ, which isn't calculated. Correlations that make electrons heavier are left out."], "structure": {"cell": {"a": 7.647, "b": 3.916, "c": 6.912}, "sites": [["Y", "2e", 0.25, 0, 0.3591], ["Pd", "2a", 0, 0, 0], ["Pd", "2f", 0.25, 0.5, 0.054], ["Pd", "4j", 0.0555, 0.5, 0.6943], ["Ge", "2e", 0.25, 0, 0.782]], "relaxed_in": "r²SCAN", "starting_structure": "a calculated one from the Alexandria database"}, "values": {"plasma_frequency_eV": 3.33, "rms_fermi_velocity_1e5_m_per_s": 5.02, "resistivity_times_mean_free_path_1e-16_ohm_m2": 23.4, "lowest_plasma_frequency_eV": 2.34, "highest_plasma_frequency_eV": 3.78, "resistivity_times_mean_free_path_along_best_axis_1e-16_ohm_m2": 17.4, "resistivity_times_mean_free_path_along_worst_axis_1e-16_ohm_m2": 44.7}, "ground_state": {"method": "r²SCAN", "program": "dft", "energy_above_hull_meV_per_atom": 100, "magnetic_order": "none"}, "notes_on_the_results": {"notes": ["The plasma frequency is 3.78 eV along a, 3.69 along b and 2.34 along c, with a root mean square of 3.33. On their own k-mesh, these sums have 0.29 states per eV and atom at the Fermi level.", "The resistivity times λ is 17.4 × 10⁻¹⁶ Ω m² along a, 20.6 along b and 44.7 along c, with a harmonic mean of 23.4."]}, "run_times": {"this_property": ["r²SCAN single point with band energies, 8 runs (12 atoms, 224 k-points): from 13 s (bands at 75 k-points) to 44 s (bands at 320 k-points) on 16 vCPUs (Intel Xeon), summing to 4.0 min.", "BoltzTraP2, band interpolation and Boltzmann transport, 4 runs (12 atoms): from 4 s (6 bands, 75 irreducible k-points) to 9 s (7 bands, 1,141 irreducible k-points) on 4 vCPUs (Intel Xeon), summing to 22 s.", "Together these used 65 vCPU-minutes."]}}